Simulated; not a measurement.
{"material": "amorphous SiO₂/largely crystalline HfO₂ with an oxide layer of 50% Ba and 50% Te", "family": "dipole layers between amorphous silica and largely crystalline hafnia", "design": {"dopant": "Te", "codopant": "Ba", "share": 50}, "added_cations_1e14_per_cm2": {"Ba": 3.63, "Te": 3.63}, "method": "Learned potentials made this structure. NEP89 quenched the two films, and PET-MAD relaxed them, and then, with every mass set to 25 u, melted the middle of the stack at 5000 K, held it at 3200 K for 4.5 ps, cooled it to 1400 K in 9 ps and then to 100 K, and relaxed it. r²SCAN at 500 eV (PAW, Γ point, dipole correction) then relaxed it for up to 12 steps, towards 0.12 eV/Å. Atoms tagged 0 stayed where the potentials put them, and those tagged 2 moved as one body. The undoped stacks' and crystalline oxides' values were calculated beforehand in the DFT code, with the same PAW files. A threshold shift is the vacuum step of a blank, which is the same stack with a layer of HfO₂, less this stack's.", "check_against_measurements": "This method missed its check: for six elements, differences between mean shifts were 0.32 V off, where 0.25 was allowed and predicting no change gives 0.44. That supports a large change's direction, and not its size. The other quantities are unchecked. No measured shift was compared for Ba. No measured shift was compared for Te.", "limits": "There is no silicon channel, gate metal or fixed charge, and the layer was put at the interface by hand. The potentials have no explicit long-range electrostatics. PET-MAD's energies favour large dipoles more than r²SCAN's do, so it probably exaggerates differences between layers. The slab's free faces can set its gap. The melt's height is fixed by an assumed volume for each oxide, which the added thickness mostly repeats.", "note": "This is one small glass. Its step scatters from glass to glass by 0.6 to 1.2 V, depending on the layer, so only the mean of many is a prediction. A state's shares are as the DFT code divides it among the atoms, and another division would give other shares.", "zero_of_the_shifts": "The blank only adds HfO₂ to HfO₂, which should shift nothing, yet its vacuum step lies 0.26 ± 0.05 V from that of the stack with no layer, for an unknown cause. So the zero of these shifts is unsure by about that much, and those from the blank were mostly more negative than the measured ones.", "threshold_shift_of_all_cells_V": {"mean": -1.042, "standard_error": 0.08, "cells": 127, "mean_from_the_stack_with_no_layer": -0.766}, "r2SCAN": {"vacuum_step_hafnia_less_silica_eV": 0.461, "slab_gap_eV": 3.542, "highest_filled_state_shares": {"O": 0.95, "Si": 0.0, "Hf": 0.05, "Te": 0.0, "Ba": 0.0}, "lowest_empty_state_shares": {"O": 0.49, "Si": 0.04, "Hf": 0.02, "Te": 0.44, "Ba": 0.01}, "threshold_shift_V": -1.954, "largest_force_left_eV_per_angstrom": 0.562, "dopants": {"Ba": {"effective_coordination_number": 5.48, "oxygen_bond_angstrom": 2.691, "share_of_its_oxygens_on_Si": 0.29, "share_of_its_oxygens_on_Hf": 0.67}, "Te": {"effective_coordination_number": 2.99, "oxygen_bond_angstrom": 1.879, "share_of_its_oxygens_on_Si": 0.17, "share_of_its_oxygens_on_Hf": 0.58}}, "Si_O_Si_bridges": 45, "oxygens_on_one_Si": 6, "O_O_bonds": 0}, "HSE06_on_that_structure": {"vacuum_step_hafnia_less_silica_eV": 0.457, "slab_gap_eV": 4.548}, "structure_from_the_learned_potentials": {"cell_angstrom": [10.5, 10.5, 30.0], "elements": "O Si Si O O Si Si O O Si O O Si O O O O O Si O O O O O O O O O Si O O Si O O O Si Si O O O Si O O O Si O O Si O O Si Si Si O Si O O O O Si O O Si Si Si O Si Si O O O O Hf Hf O Hf Hf O O O Hf Hf O O O O O O O O O O Hf O O O Hf Hf Hf O O O O O O Hf O Hf O O O O O O O O O Hf Hf Hf O O O Hf O O O Hf O O Hf Hf Hf O O Hf O O Hf O O Hf O Hf Te Ba O O Te O O O O Ba O Ba O O Ba Te Te O O O", "tags": "10001011111010010011000010101010111011110000100001011100011010100010011012111211221212221212222112122111222112121122222121111112121121222211112211111111111111111111", "positions_angstrom": [[0.111, 0.266, 9.912], [2.773, 7.508, 6.178], [5.548, 6.995, 6.982], [3.584, 1.217, 7.924], [2.328, 1.825, 10.233], [3.217, 6.475, 8.689], [10.129, 4.52, 10.553], [0.765, 1.228, 12.287], [3.8, 10.264, 10.049], [4.786, 9.486, 11.041], [7.556, 2.579, 9.371], [2.497, 7.604, 7.778], [0.737, 2.132, 13.679], [8.548, 8.969, 6.02], [0.393, 4.509, 6.757], [7.939, 9.104, 12.175], [6.854, 7.806, 7.494], [10.115, 5.268, 9.12], [3.661, 1.288, 9.51], [4.093, 8.492, 12.068], [9.142, 8.653, 8.591], [6.147, 5.694, 6.221], [2.276, 0.732, 5.791], [8.913, 0.657, 7.558], [0.104, 2.978, 10.402], [10.33, 0.14, 5.413], [9.901, 6.177, 17.258], [8.212, 4.478, 7.464], [0.526, 7.231, 11.465], [4.796, 1.503, 5.641], [8.735, 4.415, 11.341], [2.027, 4.667, 6.711], [3.096, 6.75, 10.265], [7.395, 6.57, 11.763], [4.878, 2.282, 9.992], [0.05, 9.358, 9.011], [6.078, 3.296, 9.499], [1.102, 1.252, 14.977], [6.028, 8.746, 10.256], [0.581, 5.604, 11.307], [6.69, 4.342, 6.922], [7.545, 0.778, 5.297], [4.416, 7.71, 6.026], [2.776, 3.269, 6.301], [7.063, 9.777, 11.008], [5.593, 3.934, 8.064], [2.401, 5.958, 5.743], [9.656, 5.201, 7.573], [9.346, 6.672, 6.962], [5.813, 0.084, 11.767], [8.824, 0.057, 6.026], [0.789, 1.532, 10.686], [8.206, 7.583, 12.723], [0.523, 8.202, 10.136], [1.202, 10.078, 6.118], [2.55, 5.073, 8.199], [4.798, 6.534, 8.343], [7.814, 7.241, 14.288], [1.89, 3.258, 13.731], [6.364, 1.635, 6.054], [6.203, 4.387, 10.693], [6.475, 1.238, 7.636], [7.284, 4.936, 11.83], [3.366, 1.736, 6.408], [7.773, 1.135, 8.62], [0.888, 9.844, 7.709], [3.321, 7.04, 11.871], [8.456, 7.984, 7.286], [6.737, 3.186, 5.809], [3.956, 5.863, 12.667], [7.827, 0.14, 9.898], [1.851, 8.677, 5.525], [4.759, 3.547, 20.546], [4.601, 2.244, 24.277], [5.158, 7.059, 19.465], [7.997, 3.325, 20.465], [1.129, 8.942, 20.53], [2.85, 1.095, 24.701], [7.618, 2.346, 15.828], [9.868, 10.012, 21.088], [2.848, 10.161, 23.174], [6.353, 10.16, 23.172], [9.764, 2.466, 20.072], [4.601, 3.497, 22.695], [9.079, 0.083, 15.01], [6.353, 8.787, 24.642], [9.851, 8.786, 24.653], [8.112, 8.749, 22.69], [2.32, 1.589, 17.368], [2.849, 6.348, 24.702], [6.355, 9.67, 21.004], [4.601, 0.772, 22.886], [9.848, 4.906, 23.178], [8.1, 6.025, 22.882], [6.352, 1.095, 24.7], [2.884, 10.027, 21.074], [8.292, 8.894, 20.474], [4.6, 7.494, 24.274], [9.68, 5.915, 19.315], [1.093, 8.748, 22.69], [8.103, 3.499, 22.693], [8.058, 4.744, 18.953], [2.631, 7.615, 20.201], [6.411, 2.04, 20.948], [1.1, 0.776, 22.885], [2.847, 4.908, 23.18], [4.599, 6.022, 22.887], [0.976, 3.534, 20.581], [6.35, 4.685, 21.051], [6.352, 3.536, 24.648], [4.525, 2.025, 19.233], [8.103, 0.775, 22.882], [4.419, 3.49, 15.931], [10.143, 7.616, 20.25], [1.1, 3.497, 22.698], [2.846, 8.788, 24.642], [6.35, 6.347, 24.701], [8.103, 2.242, 24.276], [6.35, 4.908, 23.177], [6.541, 6.118, 18.436], [4.602, 8.747, 22.69], [2.013, 1.963, 20.198], [1.557, 6.851, 15.718], [6.2, 0.695, 19.422], [7.902, 7.264, 19.335], [1.26, 9.935, 18.825], [9.688, 4.802, 21.087], [8.102, 7.494, 24.273], [0.909, 4.892, 19.129], [9.846, 3.534, 24.652], [6.044, 3.061, 17.095], [2.881, 0.687, 19.037], [1.097, 7.495, 24.275], [4.56, 9.899, 19.093], [9.847, 6.343, 24.703], [9.851, 10.156, 23.176], [9.85, 1.091, 24.703], [1.098, 6.023, 22.887], [4.391, 8.541, 20.556], [5.494, 0.975, 17.045], [7.266, 2.306, 18.593], [2.616, 2.587, 15.762], [2.85, 3.537, 24.653], [1.1, 2.241, 24.28], [0.266, 5.516, 15.723], [9.777, 1.107, 17.87], [2.981, 4.465, 20.974], [7.923, 10.156, 18.998], [6.303, 6.153, 15.095], [1.828, 7.569, 12.371], [9.818, 7.502, 12.541], [3.906, 1.166, 14.646], [3.514, 9.371, 16.206], [1.343, 9.205, 14.695], [5.274, 4.448, 18.534], [4.332, 3.426, 12.769], [6.807, 4.454, 13.273], [6.145, 7.221, 16.662], [2.933, 6.091, 18.163], [8.188, 1.505, 14.263], [4.932, 10.366, 15.585], [6.977, 4.881, 16.341], [9.695, 2.7, 13.845], [1.406, 4.157, 16.411]]}, "structure_after_r2SCAN": {"cell_angstrom": [10.5, 10.5, 30.0], "elements": "O Si Si O O Si Si O O Si O O Si O O O O O Si O O O O O O O O O Si O O Si O O O Si Si O O O Si O O O Si O O Si O O Si Si Si O Si O O O O Si O O Si Si Si O Si Si O O O O Hf Hf O Hf Hf O O O Hf Hf O O O O O O O O O O Hf O O O Hf Hf Hf O O O O O O Hf O Hf O O O O O O O O O Hf Hf Hf O O O Hf O O O Hf O O Hf Hf Hf O O Hf O O Hf O O Hf O Hf Te Ba O O Te O O O O Ba O Ba O O Ba Te Te O O O", "tags": "10001011111010010011000010101010111011110000100001011100011010100010011012111211221212221212222112122111222112121122222121111112121121222211112211111111111111111111", "positions_angstrom": [[0.07, 0.296, 9.831], [2.773, 7.508, 6.178], [5.548, 6.995, 6.982], [3.584, 1.217, 7.924], [2.289, 1.891, 10.132], [3.217, 6.475, 8.689], [10.133, 4.53, 10.555], [0.744, 1.162, 12.162], [3.74, 10.298, 10.076], [4.75, 9.502, 11.03], [7.561, 2.584, 9.354], [2.497, 7.604, 7.778], [0.807, 2.076, 13.524], [8.548, 8.969, 6.02], [0.393, 4.509, 6.757], [7.937, 9.154, 12.107], [6.854, 7.806, 7.494], [10.115, 5.268, 9.12], [3.642, 1.308, 9.509], [4.118, 8.478, 12.046], [9.142, 8.653, 8.591], [6.147, 5.694, 6.221], [2.276, 0.732, 5.791], [8.913, 0.657, 7.558], [0.062, 2.984, 10.355], [10.33, 0.14, 5.413], [10.165, 6.473, 16.792], [8.212, 4.478, 7.464], [0.55, 7.241, 11.449], [4.796, 1.503, 5.641], [8.721, 4.436, 11.298], [2.027, 4.667, 6.711], [3.087, 6.76, 10.249], [7.414, 6.652, 11.567], [4.887, 2.274, 9.976], [0.05, 9.358, 9.011], [6.082, 3.292, 9.487], [1.219, 1.219, 14.812], [5.985, 8.805, 10.19], [0.593, 5.603, 11.294], [6.69, 4.342, 6.922], [7.545, 0.778, 5.297], [4.416, 7.71, 6.026], [2.776, 3.269, 6.301], [7.021, 9.803, 10.973], [5.593, 3.934, 8.064], [2.401, 5.958, 5.743], [9.656, 5.201, 7.573], [9.346, 6.672, 6.962], [5.784, 0.104, 11.744], [8.824, 0.057, 6.026], [0.767, 1.545, 10.603], [8.201, 7.62, 12.604], [0.555, 8.214, 10.107], [1.202, 10.078, 6.118], [2.55, 5.073, 8.199], [4.798, 6.534, 8.343], [7.752, 7.28, 14.134], [1.962, 3.2, 13.46], [6.364, 1.635, 6.054], [6.209, 4.415, 10.634], [6.475, 1.238, 7.636], [7.29, 5.032, 11.737], [3.366, 1.736, 6.408], [7.773, 1.135, 8.62], [0.888, 9.844, 7.709], [3.32, 7.04, 11.872], [8.456, 7.984, 7.286], [6.737, 3.186, 5.809], [3.995, 5.849, 12.601], [7.819, 0.154, 9.884], [1.851, 8.677, 5.525], [5.006, 3.736, 20.131], [4.888, 2.511, 23.852], [5.478, 7.25, 19.228], [8.28, 3.553, 20.094], [1.407, 9.15, 20.128], [3.137, 1.362, 24.276], [7.456, 2.564, 15.29], [10.163, 10.242, 20.655], [3.135, 10.428, 22.749], [6.64, 10.427, 22.747], [10.07, 2.707, 19.737], [4.888, 3.764, 22.271], [9.058, 0.267, 15.056], [6.64, 9.054, 24.217], [10.138, 9.053, 24.229], [8.399, 9.016, 22.266], [2.443, 1.762, 17.102], [3.136, 6.615, 24.278], [6.665, 9.912, 20.583], [4.888, 1.039, 22.462], [10.135, 5.173, 22.753], [8.387, 6.292, 22.458], [6.639, 1.362, 24.276], [3.138, 10.291, 20.638], [8.596, 9.117, 20.057], [4.887, 7.761, 23.849], [9.972, 6.146, 18.874], [1.38, 9.015, 22.266], [8.39, 3.766, 22.269], [8.378, 4.936, 18.557], [2.922, 7.857, 19.79], [6.659, 2.263, 20.506], [1.387, 1.042, 22.46], [3.134, 5.175, 22.756], [4.886, 6.289, 22.463], [1.288, 3.8, 20.182], [6.618, 4.908, 20.593], [6.639, 3.803, 24.224], [4.871, 2.269, 18.64], [8.39, 1.042, 22.457], [4.448, 3.688, 15.706], [10.439, 7.85, 19.793], [1.386, 3.764, 22.273], [3.133, 9.054, 24.217], [6.638, 6.614, 24.276], [8.39, 2.509, 23.851], [6.638, 5.176, 22.753], [6.805, 6.267, 18.174], [4.889, 9.014, 22.266], [2.476, 2.291, 19.862], [1.982, 6.814, 15.503], [6.518, 0.865, 19.003], [8.204, 7.483, 18.906], [1.564, 10.107, 18.372], [9.994, 5.076, 20.66], [8.389, 7.761, 23.849], [1.182, 5.103, 18.68], [10.133, 3.801, 24.227], [6.093, 3.165, 16.837], [3.191, 0.9, 18.719], [1.384, 7.762, 23.85], [4.856, 10.122, 18.73], [10.134, 6.61, 24.278], [10.138, 10.423, 22.751], [10.137, 1.358, 24.278], [1.385, 6.29, 22.462], [4.679, 8.76, 20.179], [5.738, 1.04, 16.663], [7.556, 2.522, 18.162], [2.719, 2.697, 15.48], [3.137, 3.804, 24.228], [1.387, 2.508, 23.855], [0.542, 5.679, 15.321], [9.989, 1.585, 17.482], [3.27, 4.76, 20.547], [8.251, 10.388, 18.579], [6.268, 6.213, 14.905], [1.838, 7.55, 12.351], [9.798, 7.509, 12.446], [4.08, 1.317, 14.415], [3.692, 9.546, 16.021], [1.207, 9.326, 15.734], [5.466, 4.657, 18.229], [4.485, 3.431, 12.699], [6.821, 4.622, 13.194], [6.156, 7.317, 16.448], [3.307, 6.217, 17.853], [8.254, 1.525, 14.025], [5.078, 10.45, 15.256], [7.089, 5.013, 16.103], [9.788, 2.693, 13.729], [1.309, 4.121, 16.065]]}, "run_times": ["melt and quench of 2 cells with the learned potential PET-MAD, 64 runs (164 atoms): 2,436 to 5,922 s each on 4 vCPUs (AMD EPYC, Intel Xeon).", "r²SCAN relaxation, 127 runs (164 atoms): 134 to 1,048 s each on 16 vCPUs (AMD EPYC, Intel Xeon).", "HSE06 single point, 4 runs (164 atoms): 400 to 877 s each on 16 vCPUs (AMD EPYC, Intel Xeon)."]}